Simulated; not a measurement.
{"subject": "A step of wet etching: the Si–N bond of SiF₃–NHSiH₃, attacked in water by NH₂O⁻, with 3 further water molecules", "context": "The cluster is a free molecule that stands for one site of silicon nitride, with no lattice to hold it. The etchant is met in alkalis with hydroxylamine. Clusters and etchants are crossed systematically, so this needn't be a workable etch, and one step's rate isn't a film's etch rate.", "cluster_smiles": "F[Si:1](F)(F)[NH:2][SiH3]", "etchant_smiles": "[O-:3]N", "numbered_atoms": "1 is the centre, 2 leaves it, and 3 or an atom like it attacks. Protons on N, O, S and halogens are free to move, so the names are of the starting forms.", "total_charge": -1, "method": {"search": "A learned potential (OrbMol-v2), with a correction for the solvent that we fitted to DFT, searched at random for the complexes, intermediates and saddles, with protons passing directly or by way of the other molecules. It kept only paths on which the named etchant breaks the named bond, though a water may bind the centre too, and which leave the cluster's other bonds whole. So an attack by another of the molecules, on another bond or on a capping group may be faster. Most of that search ran on a quicker network that we taught to copy the potential, which then refined the lowest. All structures are closed shells, so no path by way of radicals, or of the solid's own electrons and holes, was searched.", "structures_and_vibrations": "B3LYP-D4 in PySCF, in a C-PCM continuum of water with SMD's radii (but at least 2 Å for metals), then converged the lowest candidates, followed each saddle downhill to both its ends by relaxations in short steps, and gave the vibrations, by differences of its forces. Its basis is def2-SVP on H to F, and def2-TZVP on heavier atoms without the main groups' f functions, with diffuse functions on N, chalcogens and halogens. Every structure, vibration and energy here is from DFT or beyond. ", "energies": "Final energies are single points by PySCF, in the def2-TZVPD basis with density fitting, in SMD's continuum of water at 25 °C, with SMD18's radii for Br and I and at least 2 Å for each metal. Elements past Kr have def2's scalar-relativistic core potentials, and there is no other relativity, no spin–orbit coupling and no counterpoise correction. The second continuum is C-PCM, with 1.2 times the van der Waals radii (1.32 Å for H, and at least 2.4 Å for metals) and no surface tensions. The values in a vacuum are on the same structures. There most ions with two or more negative charges don't bind their last electrons, which only the basis holds in. CCSD(T) is a composite estimate of its basis limit in a vacuum, with ωB97M-V's solvation energy added: Hartree–Fock in quadruple zeta, MP2's correlation extrapolated from triple and quadruple zeta (both by PySCF), and Psi4's DLPNO-CCSD(T) less its local MP2 in triple zeta, with its normal cut-offs, but for a tight one on pairs and looser ones on triples. The bases are jun-cc-pV(n+d)Z for H, B to F and Al to Cl, cc-pwCVnZ for the d block, and aug-cc-pwCVnZ less its highest diffuse shell for the heavier p block, with core potentials from Cu on. The d block's outer cores and the heavier p block's d shells are correlated, and other cores are frozen. On 14 small reactions of ours, the local approximation was 0.014 eV (0.6% of their mean size) from canonical CCSD(T) on average, and at most 0.04 eV (3%), and bound every complex a little too weakly.", "charges_and_bond_orders": "Charges, Wiberg's bond orders (both in intrinsic atomic orbitals) and frontier levels are ωB97M-V's in SMD. Atoms are numbered by their lines in that point's own structure, and angles are in degrees.", "free_energies": "A free energy adds to each method's energy the zero-point and thermal terms of a rigid rotor and harmonic oscillator, with Grimme's free-rotor entropy for soft modes, at 1 mol/L. Each state is the lowest arrangement that was found for it, with no symmetry number or entropy of conformers, so values are for one bond. Changes of conformer and of hydrogen bonds, the moves of protons away from an intermediate's centre or within the reactants' and products' complexes, and a metal's uptake of water are all taken to be fast.", "barriers_and_rates": "The barrier is the largest rise in free energy along the path, from the separate reactants, their complex, or any intermediate that is reached before that rise's top. B3LYP-D4, with estimated thermal terms, judges which minima off the path are so reached. But where such a minimum seemed deep enough to raise the barrier, and its way in lay within about 30 kJ/mol of that top, ωB97M-V at 25 °C settles it for all methods. Every method's barrier is along the path that is lowest by ωB97M-V, which needn't be its own lowest. Rates are Eyring's, with no tunnelling or recrossing. The continuum is that of pure water at 25 °C at every temperature, which is a rough stand-in for a hot or concentrated bath, and its own entropy is counted in the energy. Bringing molecules together costs a gas's entropy here, so a barrier from the separate reactants probably grows too fast with temperature, by roughly 15 kJ/mol in 100 K, and these rates give no reliable activation energy."}, "known_errors": "These calculations missed their check against measurements, in every method. On 31 measured rates of molecules in water, ωB97M-V's barriers are 13 kJ/mol (17%) off on average, which is over a hundredfold in rate. It orders 49 of 53 clearly different pairs of molecules' rates rightly, but its differences are about as far off as the measured ones are large. Against 19 etch rates of Si, Ge and their compounds, each taken as one site's barrier, it's 27 kJ/mol (30%) off, and orders only 16 of 21 clear pairs rightly, so it doesn't predict selectivities. Its 22 activation energies are 30 kJ/mol (51%) too low on average. No molecule tested an oxidation, fluoride's attack on Si, or any bond of Si or Ge but Si–O, and nothing tested HfO₂, ZrO₂, a low-k film or any III–V compound but AlN. For Si–N bonds, ωB97M-V's barriers are 38 kJ/mol (40%) too low on average against six etch rates of silicon nitride, and they wrongly make it faster than silica in dilute HF. In our own tests, three new searches in place of the one, with an earlier and less thorough way of following them up, moved 102 barriers by 4 kJ/mol (6%) on average, 13 of them by over 10, and by at most 26. Converging and vibrating the structures again in a triple-zeta basis on every atom moved 21 smaller cases' barriers by 1.2 kJ/mol (1.4%) on average, and by at most 4. The forces leave out the grid's response. Adding it, on a finer grid, moved 34 structures' free energies by 0.3 kJ/mol on average (0.4% of a typical barrier), and by at most 3.", "separate_reactants": {"about": "The zero of every level is the cluster alone at 1 mol/L, and the etchant together with its waters at 1 mol/L, each in the continuum. The etchant's waters are arranged as in a further search, for forms with fewer hydrogen bonds, whose softer vibrations lower the free energy. ", "cluster": {"centre": "Si2", "centre's_charge": 2.09, "centre's_neighbours": [{"atoms": "Si2–N5", "group": "NH(Si), which leaves", "length_ang": 1.665, "bond_order": 0.86, "charge": -1.22, "hydrogen_bonds_accepted": 0}, {"atoms": "Si2–F1", "group": "F", "length_ang": 1.595, "bond_order": 0.65, "charge": -0.57, "hydrogen_bonds_accepted": 0, "angle_from_the_leaving_atom": 115}, {"atoms": "Si2–F3", "group": "F", "length_ang": 1.59, "bond_order": 0.65, "charge": -0.57, "hydrogen_bonds_accepted": 0, "angle_from_the_leaving_atom": 111}, {"atoms": "Si2–F4", "group": "F", "length_ang": 1.592, "bond_order": 0.65, "charge": -0.57, "hydrogen_bonds_accepted": 0, "angle_from_the_leaving_atom": 113}], "highest_filled_eV": -10.574, "lowest_empty_eV": 0.729, "imaginary_modes_counted_as_real_per_cm": ["52i"]}, "etchant_with_its_waters": {"molecules": "H₂NO⁻ + 3 H₂O", "highest_filled_eV": -8.154, "imaginary_modes_counted_as_real_per_cm": ["20i"]}}, "mechanism": "associative: the centre takes a new group, and the bond breaks afterwards", "lowest_path_found": [{"point": "the reactants' complex", "molecules": "Si₂H₃NF₃⁻ + H₃NO + 3 H₂O", "free_energy_at_25_C_kJ_per_mol": {"ωB97M-V": 6.6, "PBE0-D3(BJ)": 5.5, "r²SCAN-D4": 5.1, "LC-ωPBE-D3(BJ)": 12.4, "CCSD(T)": 7.8, "ωB97M-V in C-PCM": 3.6}, "energy_without_thermal_terms_by_ωB97M-V_kJ_per_mol": -68.2, "centre": "Si2", "centre's_charge": 1.98, "centre's_neighbours": [{"atoms": "Si2–N5", "group": "N(Si), which leaves", "length_ang": 1.623, "bond_order": 1.05, "charge": -1.4, "hydrogen_bonds_accepted": 2}, {"atoms": "Si2–F1", "group": "F", "length_ang": 1.614, "bond_order": 0.61, "charge": -0.59, "hydrogen_bonds_accepted": 0, "angle_from_the_leaving_atom": 116}, {"atoms": "Si2–F3", "group": "F", "length_ang": 1.615, "bond_order": 0.62, "charge": -0.59, "hydrogen_bonds_accepted": 0, "angle_from_the_leaving_atom": 117}, {"atoms": "Si2–F4", "group": "F", "length_ang": 1.613, "bond_order": 0.61, "charge": -0.59, "hydrogen_bonds_accepted": 0, "angle_from_the_leaving_atom": 115}]}, {"point": "saddle 1", "what": "Between the two ends of its descents, Si2–N8 forms and H12 moves from O7 to N5.", "unstable_mode_per_cm": "123i", "that_mode_mostly_changes": ["Si2–N8"], "free_energy_at_25_C_kJ_per_mol": {"ωB97M-V": 22.2, "PBE0-D3(BJ)": 21.5, "r²SCAN-D4": 21.2, "LC-ωPBE-D3(BJ)": 27.2, "CCSD(T)": 27.8, "ωB97M-V in C-PCM": 16.1}, "energy_without_thermal_terms_by_ωB97M-V_kJ_per_mol": -52.2, "centre": "Si2", "centre's_charge": 1.94, "centre's_neighbours": [{"atoms": "Si2–N5", "group": "N(Si), which leaves", "length_ang": 1.647, "bond_order": 0.97, "charge": -1.38, "hydrogen_bonds_accepted": 2}, {"atoms": "Si2–F1", "group": "F", "length_ang": 1.654, "bond_order": 0.57, "charge": -0.62, "hydrogen_bonds_accepted": 0, "angle_from_the_leaving_atom": 107}, {"atoms": "Si2–F3", "group": "F", "length_ang": 1.625, "bond_order": 0.6, "charge": -0.59, "hydrogen_bonds_accepted": 0, "angle_from_the_leaving_atom": 122}, {"atoms": "Si2–F4", "group": "F", "length_ang": 1.622, "bond_order": 0.6, "charge": -0.59, "hydrogen_bonds_accepted": 0, "angle_from_the_leaving_atom": 121}, {"atoms": "Si2–N8", "group": "NH₂(O)", "length_ang": 2.461, "bond_order": 0.2, "charge": -0.41, "hydrogen_bonds_accepted": 0, "angle_from_the_leaving_atom": 81}], "other_changing_bonds": [{"atoms": "O7–H12", "length_ang": 1.029, "bond_order": 0.66}]}, {"point": "intermediate 1", "what": "an adduct", "molecules": "Si₂H₆N₂OF₃⁻ + 3 H₂O", "free_energy_at_25_C_kJ_per_mol": {"ωB97M-V": -38.3, "PBE0-D3(BJ)": -37.0, "r²SCAN-D4": -38.4, "LC-ωPBE-D3(BJ)": -42.4, "CCSD(T)": -34.3, "ωB97M-V in C-PCM": -32.0}, "energy_without_thermal_terms_by_ωB97M-V_kJ_per_mol": -110.3, "centre": "Si2", "centre's_charge": 1.95, "centre's_neighbours": [{"atoms": "Si2–N5", "group": "NH(Si), which leaves", "length_ang": 1.706, "bond_order": 0.8, "charge": -1.19, "hydrogen_bonds_accepted": 0}, {"atoms": "Si2–F1", "group": "F", "length_ang": 1.643, "bond_order": 0.58, "charge": -0.6, "hydrogen_bonds_accepted": 0, "angle_from_the_leaving_atom": 124}, {"atoms": "Si2–F3", "group": "F", "length_ang": 1.637, "bond_order": 0.59, "charge": -0.6, "hydrogen_bonds_accepted": 0, "angle_from_the_leaving_atom": 124}, {"atoms": "Si2–F4", "group": "F", "length_ang": 1.684, "bond_order": 0.53, "charge": -0.62, "hydrogen_bonds_accepted": 0, "angle_from_the_leaving_atom": 93}, {"atoms": "Si2–N8", "group": "NH₂(O)", "length_ang": 1.952, "bond_order": 0.45, "charge": -0.39, "hydrogen_bonds_accepted": 0, "angle_from_the_leaving_atom": 92}], "imaginary_modes_counted_as_real_per_cm": ["8i"]}, {"point": "saddle 2", "what": "Between the two ends of its descents, Si2–O7 forms and Si2–N8 goes from 1.86 to 2.04 Å.", "unstable_mode_per_cm": "219i", "that_mode_mostly_changes": ["Si2–O7"], "free_energy_at_25_C_kJ_per_mol": {"ωB97M-V": -12.0, "PBE0-D3(BJ)": -4.9, "r²SCAN-D4": -9.9, "LC-ωPBE-D3(BJ)": -10.4, "CCSD(T)": -4.1, "ωB97M-V in C-PCM": -13.3}, "energy_without_thermal_terms_by_ωB97M-V_kJ_per_mol": -86.2, "centre": "Si2", "centre's_charge": 1.94, "centre's_neighbours": [{"atoms": "Si2–N5", "group": "NH(Si), which leaves", "length_ang": 1.732, "bond_order": 0.72, "charge": -1.21, "hydrogen_bonds_accepted": 0}, {"atoms": "Si2–F1", "group": "F", "length_ang": 1.69, "bond_order": 0.52, "charge": -0.64, "hydrogen_bonds_accepted": 0, "angle_from_the_leaving_atom": 95}, {"atoms": "Si2–F3", "group": "F", "length_ang": 1.697, "bond_order": 0.5, "charge": -0.64, "hydrogen_bonds_accepted": 0, "angle_from_the_leaving_atom": 93}, {"atoms": "Si2–F4", "group": "F", "length_ang": 1.66, "bond_order": 0.57, "charge": -0.61, "hydrogen_bonds_accepted": 0, "angle_from_the_leaving_atom": 111}, {"atoms": "Si2–O7", "group": "O(N)", "length_ang": 2.184, "bond_order": 0.21, "charge": -0.63, "hydrogen_bonds_accepted": 2, "angle_from_the_leaving_atom": 154}, {"atoms": "Si2–N8", "group": "NH₂(O)", "length_ang": 1.848, "bond_order": 0.46, "charge": -0.43, "hydrogen_bonds_accepted": 0, "angle_from_the_leaving_atom": 114}]}, {"point": "intermediate 2", "what": "an adduct", "molecules": "Si₂H₆N₂OF₃⁻ + 3 H₂O", "free_energy_at_25_C_kJ_per_mol": {"ωB97M-V": -63.8, "PBE0-D3(BJ)": -56.7, "r²SCAN-D4": -61.8, "LC-ωPBE-D3(BJ)": -60.0, "CCSD(T)": -57.2, "ωB97M-V in C-PCM": -66.1}, "energy_without_thermal_terms_by_ωB97M-V_kJ_per_mol": -150.0, "centre": "Si2", "centre's_charge": 1.95, "centre's_neighbours": [{"atoms": "Si2–N5", "group": "NH(Si), which leaves", "length_ang": 1.735, "bond_order": 0.74, "charge": -1.19, "hydrogen_bonds_accepted": 1}, {"atoms": "Si2–F1", "group": "F", "length_ang": 1.697, "bond_order": 0.5, "charge": -0.65, "hydrogen_bonds_accepted": 0, "angle_from_the_leaving_atom": 92}, {"atoms": "Si2–F3", "group": "F", "length_ang": 1.648, "bond_order": 0.59, "charge": -0.61, "hydrogen_bonds_accepted": 0, "angle_from_the_leaving_atom": 120}, {"atoms": "Si2–F4", "group": "F", "length_ang": 1.712, "bond_order": 0.48, "charge": -0.64, "hydrogen_bonds_accepted": 0, "angle_from_the_leaving_atom": 90}, {"atoms": "Si2–O7", "group": "O(N)", "length_ang": 1.7, "bond_order": 0.64, "charge": -0.63, "hydrogen_bonds_accepted": 1, "angle_from_the_leaving_atom": 125}]}, {"point": "saddle 3", "what": "Between the two ends of its descents, Si2–O11 forms.", "unstable_mode_per_cm": "80i", "that_mode_mostly_changes": ["Si2–O11"], "free_energy_at_25_C_kJ_per_mol": {"ωB97M-V": -26.2, "PBE0-D3(BJ)": -13.2, "r²SCAN-D4": -20.3, "LC-ωPBE-D3(BJ)": -19.5, "CCSD(T)": -13.1, "ωB97M-V in C-PCM": -33.1}, "energy_without_thermal_terms_by_ωB97M-V_kJ_per_mol": -108.8, "centre": "Si2", "centre's_charge": 1.91, "centre's_neighbours": [{"atoms": "Si2–N5", "group": "NH(Si), which leaves", "length_ang": 1.765, "bond_order": 0.68, "charge": -1.2, "hydrogen_bonds_accepted": 0}, {"atoms": "Si2–F1", "group": "F", "length_ang": 1.693, "bond_order": 0.52, "charge": -0.64, "hydrogen_bonds_accepted": 0, "angle_from_the_leaving_atom": 91}, {"atoms": "Si2–F3", "group": "F", "length_ang": 1.676, "bond_order": 0.54, "charge": -0.64, "hydrogen_bonds_accepted": 0, "angle_from_the_leaving_atom": 103}, {"atoms": "Si2–F4", "group": "F", "length_ang": 1.697, "bond_order": 0.52, "charge": -0.63, "hydrogen_bonds_accepted": 0, "angle_from_the_leaving_atom": 163}, {"atoms": "Si2–O7", "group": "O(N)", "length_ang": 1.751, "bond_order": 0.56, "charge": -0.65, "hydrogen_bonds_accepted": 0, "angle_from_the_leaving_atom": 87}, {"atoms": "Si2–O11", "group": "OH₂", "length_ang": 2.355, "bond_order": 0.18, "charge": -0.75, "hydrogen_bonds_accepted": 0, "angle_from_the_leaving_atom": 85}]}, {"point": "intermediate 3", "what": "an adduct", "molecules": "Si₂H₈N₂O₂F₃⁻ + 2 H₂O", "free_energy_at_25_C_kJ_per_mol": {"ωB97M-V": -27.2, "PBE0-D3(BJ)": -14.4, "r²SCAN-D4": -22.5, "LC-ωPBE-D3(BJ)": -21.9, "CCSD(T)": -12.9, "ωB97M-V in C-PCM": -33.9}, "energy_without_thermal_terms_by_ωB97M-V_kJ_per_mol": -112.0, "centre": "Si2", "centre's_charge": 1.9, "centre's_neighbours": [{"atoms": "Si2–N5", "group": "NH(Si), which leaves", "length_ang": 1.781, "bond_order": 0.65, "charge": -1.2, "hydrogen_bonds_accepted": 0}, {"atoms": "Si2–F1", "group": "F", "length_ang": 1.699, "bond_order": 0.51, "charge": -0.65, "hydrogen_bonds_accepted": 0, "angle_from_the_leaving_atom": 92}, {"atoms": "Si2–F3", "group": "F", "length_ang": 1.712, "bond_order": 0.5, "charge": -0.64, "hydrogen_bonds_accepted": 0, "angle_from_the_leaving_atom": 169}, {"atoms": "Si2–F4", "group": "F", "length_ang": 1.696, "bond_order": 0.52, "charge": -0.65, "hydrogen_bonds_accepted": 0, "angle_from_the_leaving_atom": 100}, {"atoms": "Si2–O7", "group": "O(N)", "length_ang": 1.764, "bond_order": 0.54, "charge": -0.66, "hydrogen_bonds_accepted": 0, "angle_from_the_leaving_atom": 87}, {"atoms": "Si2–O11", "group": "OH₂", "length_ang": 2.07, "bond_order": 0.29, "charge": -0.71, "hydrogen_bonds_accepted": 0, "angle_from_the_leaving_atom": 88}]}, {"point": "saddle 4", "what": "Between the two ends of its descents, H16 moves from O9 to N8.", "unstable_mode_per_cm": "855i", "that_mode_mostly_changes": ["N8–H16", "O9–H16"], "free_energy_at_25_C_kJ_per_mol": {"ωB97M-V": -29.1, "PBE0-D3(BJ)": -22.2, "r²SCAN-D4": -32.2, "LC-ωPBE-D3(BJ)": -30.0, "CCSD(T)": -15.1, "ωB97M-V in C-PCM": -31.3}, "energy_without_thermal_terms_by_ωB97M-V_kJ_per_mol": -109.2, "note": "By ωB97M-V, with the thermal terms, it lies under a neighbouring minimum, and so is no barrier from that side.", "centre": "Si2", "centre's_charge": 1.89, "centre's_neighbours": [{"atoms": "Si2–N5", "group": "NH(Si), which leaves", "length_ang": 1.79, "bond_order": 0.65, "charge": -1.2, "hydrogen_bonds_accepted": 0}, {"atoms": "Si2–F1", "group": "F", "length_ang": 1.693, "bond_order": 0.52, "charge": -0.65, "hydrogen_bonds_accepted": 0, "angle_from_the_leaving_atom": 93}, {"atoms": "Si2–F3", "group": "F", "length_ang": 1.743, "bond_order": 0.47, "charge": -0.62, "hydrogen_bonds_accepted": 1, "angle_from_the_leaving_atom": 174}, {"atoms": "Si2–F4", "group": "F", "length_ang": 1.695, "bond_order": 0.51, "charge": -0.65, "hydrogen_bonds_accepted": 0, "angle_from_the_leaving_atom": 97}, {"atoms": "Si2–O7", "group": "O(N)", "length_ang": 1.844, "bond_order": 0.46, "charge": -0.61, "hydrogen_bonds_accepted": 1, "angle_from_the_leaving_atom": 89}, {"atoms": "Si2–O9", "group": "OH₂", "length_ang": 1.9, "bond_order": 0.41, "charge": -0.79, "hydrogen_bonds_accepted": 0, "angle_from_the_leaving_atom": 92}], "other_changing_bonds": [{"atoms": "N8–H16", "length_ang": 1.322, "bond_order": 0.4}, {"atoms": "O9–H16", "length_ang": 1.177, "bond_order": 0.45}]}, {"point": "intermediate 4", "what": "an adduct", "molecules": "Si₂H₈N₂O₂F₃⁻ + 2 H₂O", "free_energy_at_25_C_kJ_per_mol": {"ωB97M-V": -43.3, "PBE0-D3(BJ)": -37.1, "r²SCAN-D4": -42.8, "LC-ωPBE-D3(BJ)": -44.8, "CCSD(T)": -29.6, "ωB97M-V in C-PCM": -47.4}, "energy_without_thermal_terms_by_ωB97M-V_kJ_per_mol": -133.3, "centre": "Si2", "centre's_charge": 1.88, "centre's_neighbours": [{"atoms": "Si2–N5", "group": "NH(Si), which leaves", "length_ang": 1.838, "bond_order": 0.58, "charge": -1.18, "hydrogen_bonds_accepted": 1}, {"atoms": "Si2–F1", "group": "F", "length_ang": 1.718, "bond_order": 0.49, "charge": -0.66, "hydrogen_bonds_accepted": 0, "angle_from_the_leaving_atom": 174}, {"atoms": "Si2–F3", "group": "F", "length_ang": 1.737, "bond_order": 0.47, "charge": -0.65, "hydrogen_bonds_accepted": 0, "angle_from_the_leaving_atom": 87}, {"atoms": "Si2–F4", "group": "F", "length_ang": 1.725, "bond_order": 0.49, "charge": -0.66, "hydrogen_bonds_accepted": 0, "angle_from_the_leaving_atom": 95}, {"atoms": "Si2–O7", "group": "O(N)", "length_ang": 1.863, "bond_order": 0.46, "charge": -0.65, "hydrogen_bonds_accepted": 0, "angle_from_the_leaving_atom": 93}, {"atoms": "Si2–O10", "group": "OH", "length_ang": 1.774, "bond_order": 0.54, "charge": -0.9, "hydrogen_bonds_accepted": 1, "angle_from_the_leaving_atom": 93}]}, {"point": "saddle 5", "what": "Between the two ends of its descents, H22 moves from N8 to N5.", "unstable_mode_per_cm": "1086i", "that_mode_mostly_changes": ["N5–H22", "N8–H22"], "free_energy_at_25_C_kJ_per_mol": {"ωB97M-V": -43.9, "PBE0-D3(BJ)": -40.8, "r²SCAN-D4": -49.9, "LC-ωPBE-D3(BJ)": -49.0, "CCSD(T)": -30.0, "ωB97M-V in C-PCM": -45.9}, "energy_without_thermal_terms_by_ωB97M-V_kJ_per_mol": -119.8, "note": "By ωB97M-V, with the thermal terms, it lies under a neighbouring minimum, and so is no barrier from that side.", "centre": "Si2", "centre's_charge": 1.89, "centre's_neighbours": [{"atoms": "Si2–N5", "group": "NH(Si), which leaves", "length_ang": 1.884, "bond_order": 0.51, "charge": -1.08, "hydrogen_bonds_accepted": 1}, {"atoms": "Si2–F1", "group": "F", "length_ang": 1.7, "bond_order": 0.51, "charge": -0.65, "hydrogen_bonds_accepted": 0, "angle_from_the_leaving_atom": 175}, {"atoms": "Si2–F3", "group": "F", "length_ang": 1.725, "bond_order": 0.48, "charge": -0.64, "hydrogen_bonds_accepted": 0, "angle_from_the_leaving_atom": 89}, {"atoms": "Si2–F4", "group": "F", "length_ang": 1.713, "bond_order": 0.5, "charge": -0.66, "hydrogen_bonds_accepted": 0, "angle_from_the_leaving_atom": 94}, {"atoms": "Si2–O7", "group": "O(N)", "length_ang": 1.844, "bond_order": 0.49, "charge": -0.67, "hydrogen_bonds_accepted": 0, "angle_from_the_leaving_atom": 89}, {"atoms": "Si2–O10", "group": "OH", "length_ang": 1.784, "bond_order": 0.53, "charge": -0.86, "hydrogen_bonds_accepted": 2, "angle_from_the_leaving_atom": 89}], "other_changing_bonds": [{"atoms": "N5–H22", "length_ang": 1.314, "bond_order": 0.4}, {"atoms": "N8–H22", "length_ang": 1.268, "bond_order": 0.45}]}, {"point": "intermediate 5", "what": "an adduct", "molecules": "Si₂H₈N₂O₂F₃⁻ + 2 H₂O", "free_energy_at_25_C_kJ_per_mol": {"ωB97M-V": -77.6, "PBE0-D3(BJ)": -62.7, "r²SCAN-D4": -71.8, "LC-ωPBE-D3(BJ)": -74.9, "CCSD(T)": -66.2, "ωB97M-V in C-PCM": -74.3}, "energy_without_thermal_terms_by_ωB97M-V_kJ_per_mol": -170.9, "centre": "Si2", "centre's_charge": 1.91, "centre's_neighbours": [{"atoms": "Si2–N5", "group": "NH₂(Si), which leaves", "length_ang": 2.003, "bond_order": 0.39, "charge": -0.94, "hydrogen_bonds_accepted": 0}, {"atoms": "Si2–F1", "group": "F", "length_ang": 1.708, "bond_order": 0.49, "charge": -0.65, "hydrogen_bonds_accepted": 0, "angle_from_the_leaving_atom": 85}, {"atoms": "Si2–F3", "group": "F", "length_ang": 1.698, "bond_order": 0.51, "charge": -0.65, "hydrogen_bonds_accepted": 0, "angle_from_the_leaving_atom": 87}, {"atoms": "Si2–F4", "group": "F", "length_ang": 1.722, "bond_order": 0.49, "charge": -0.61, "hydrogen_bonds_accepted": 1, "angle_from_the_leaving_atom": 175}, {"atoms": "Si2–O7", "group": "O(N)", "length_ang": 1.801, "bond_order": 0.49, "charge": -0.62, "hydrogen_bonds_accepted": 1, "angle_from_the_leaving_atom": 88}, {"atoms": "Si2–O9", "group": "OH", "length_ang": 1.719, "bond_order": 0.62, "charge": -0.99, "hydrogen_bonds_accepted": 0, "angle_from_the_leaving_atom": 90}]}, {"point": "held point 1", "what": "No lower saddle was found for this part, in which Si2–N5 breaks. In its place this is the structure relaxed with Si2–N5 held apart, from which DFT falls to the bonded side when it's let go.", "force_left_on_that_bond_eV_per_ang": 0.06, "free_energy_at_25_C_kJ_per_mol": {"ωB97M-V": -63.9, "PBE0-D3(BJ)": -52.7, "r²SCAN-D4": -60.0, "LC-ωPBE-D3(BJ)": -60.0, "CCSD(T)": -57.0, "ωB97M-V in C-PCM": -70.0}, "energy_without_thermal_terms_by_ωB97M-V_kJ_per_mol": -132.3, "centre": "Si2", "centre's_charge": 1.99, "centre's_neighbours": [{"atoms": "Si2–N5", "group": "NH₂(Si), which leaves", "length_ang": 3.418, "bond_order": 0, "charge": -1.04, "hydrogen_bonds_accepted": 0}, {"atoms": "Si2–F1", "group": "F", "length_ang": 1.682, "bond_order": 0.54, "charge": -0.64, "hydrogen_bonds_accepted": 0, "angle_from_the_leaving_atom": 78}, {"atoms": "Si2–F3", "group": "F", "length_ang": 1.641, "bond_order": 0.57, "charge": -0.61, "hydrogen_bonds_accepted": 0, "angle_from_the_leaving_atom": 174}, {"atoms": "Si2–F4", "group": "F", "length_ang": 1.664, "bond_order": 0.56, "charge": -0.62, "hydrogen_bonds_accepted": 0, "angle_from_the_leaving_atom": 75}, {"atoms": "Si2–O7", "group": "O(N)", "length_ang": 1.746, "bond_order": 0.6, "charge": -0.68, "hydrogen_bonds_accepted": 0, "angle_from_the_leaving_atom": 85}, {"atoms": "Si2–O9", "group": "OH", "length_ang": 1.696, "bond_order": 0.65, "charge": -0.88, "hydrogen_bonds_accepted": 2, "angle_from_the_leaving_atom": 77}]}, {"point": "the products' complex", "molecules": "SiH₃NO₂F₃⁻ + SiH₅N + 2 H₂O", "free_energy_at_25_C_kJ_per_mol": {"ωB97M-V": -82.2, "PBE0-D3(BJ)": -73.6, "r²SCAN-D4": -82.0, "LC-ωPBE-D3(BJ)": -76.2, "CCSD(T)": -75.0, "ωB97M-V in C-PCM": -88.1}, "energy_without_thermal_terms_by_ωB97M-V_kJ_per_mol": -165.6, "centre": "Si2", "centre's_charge": 1.98, "centre's_neighbours": [{"atoms": "Si2–N5", "group": "NH₂(Si), which leaves", "length_ang": 3.811, "bond_order": 0, "charge": -1.01, "hydrogen_bonds_accepted": 1}, {"atoms": "Si2–F1", "group": "F", "length_ang": 1.695, "bond_order": 0.51, "charge": -0.65, "hydrogen_bonds_accepted": 0}, {"atoms": "Si2–F3", "group": "F", "length_ang": 1.651, "bond_order": 0.58, "charge": -0.61, "hydrogen_bonds_accepted": 0}, {"atoms": "Si2–F4", "group": "F", "length_ang": 1.707, "bond_order": 0.5, "charge": -0.64, "hydrogen_bonds_accepted": 0}, {"atoms": "Si2–O7", "group": "O(N)", "length_ang": 1.691, "bond_order": 0.66, "charge": -0.67, "hydrogen_bonds_accepted": 0}, {"atoms": "Si2–O10", "group": "OH", "length_ang": 1.661, "bond_order": 0.71, "charge": -0.91, "hydrogen_bonds_accepted": 1}]}], "barrier": {"at_25_C_kJ_per_mol": {"ωB97M-V": 37.6, "PBE0-D3(BJ)": 43.5, "r²SCAN-D4": 41.4, "LC-ωPBE-D3(BJ)": 40.5, "CCSD(T)": 44.3, "ωB97M-V in C-PCM": 34.9}, "range_over_the_methods_kJ_per_mol": 9.4, "that_range_as_percent_of_ωB97M-V's_barrier": 25, "by_ωB97M-V_it_runs": "from intermediate 2 to saddle 3", "its_parts_by_ωB97M-V_kJ_per_mol": {"energy_in_a_vacuum": 56.4, "the_continuum": -15.2, "zero_point_energy": -4.5, "thermal_enthalpy": -0.9, "minus_T_times_entropy": 1.7}, "the_same_rise_by_the_structures'_B3LYP-D4_kJ_per_mol": 44.6}, "rates": [{"celsius": 25, "barrier_by_ωB97M-V_kJ_per_mol": 37.6, "log10_of_the_rate_per_second_with_1_mol_per_L_of_etchant": {"ωB97M-V": 6.2, "PBE0-D3(BJ)": 5.2, "r²SCAN-D4": 5.5, "LC-ωPBE-D3(BJ)": 5.7, "CCSD(T)": 5.0, "ωB97M-V in C-PCM": 6.7}}, {"celsius": 80, "barrier_by_ωB97M-V_kJ_per_mol": 37.8, "log10_of_the_rate_per_second_with_1_mol_per_L_of_etchant": {"ωB97M-V": 7.3, "PBE0-D3(BJ)": 6.4, "r²SCAN-D4": 6.7, "LC-ωPBE-D3(BJ)": 6.8, "CCSD(T)": 6.3, "ωB97M-V in C-PCM": 7.6}}], "another_path": {"mechanism": "associative: the centre takes a new group, and the bond breaks afterwards", "points": ["the reactants' complex", {"point": "saddle 6", "what": "Between the two ends of its descents, Si2–N8 forms.", "unstable_mode_per_cm": "134i", "that_mode_mostly_changes": ["Si2–N8"], "free_energy_at_25_C_kJ_per_mol": {"ωB97M-V": 22.9, "PBE0-D3(BJ)": 21.3, "r²SCAN-D4": 21.5, "LC-ωPBE-D3(BJ)": 26.6, "CCSD(T)": 28.1, "ωB97M-V in C-PCM": 17.6}, "energy_without_thermal_terms_by_ωB97M-V_kJ_per_mol": -51.0, "centre": "Si2", "centre's_charge": 1.94, "centre's_neighbours": [{"atoms": "Si2–N5", "group": "N(Si), which leaves", "length_ang": 1.648, "bond_order": 0.97, "charge": -1.38, "hydrogen_bonds_accepted": 2}, {"atoms": "Si2–F1", "group": "F", "length_ang": 1.622, "bond_order": 0.6, "charge": -0.59, "hydrogen_bonds_accepted": 0, "angle_from_the_leaving_atom": 120}, {"atoms": "Si2–F3", "group": "F", "length_ang": 1.626, "bond_order": 0.6, "charge": -0.59, "hydrogen_bonds_accepted": 0, "angle_from_the_leaving_atom": 123}, {"atoms": "Si2–F4", "group": "F", "length_ang": 1.655, "bond_order": 0.56, "charge": -0.62, "hydrogen_bonds_accepted": 0, "angle_from_the_leaving_atom": 107}, {"atoms": "Si2–N8", "group": "NH₂(O)", "length_ang": 2.444, "bond_order": 0.21, "charge": -0.41, "hydrogen_bonds_accepted": 0, "angle_from_the_leaving_atom": 81}]}, {"point": "intermediate 6", "what": "an adduct", "molecules": "Si₂H₆N₂OF₃⁻ + 3 H₂O", "free_energy_at_25_C_kJ_per_mol": {"ωB97M-V": 19.9, "PBE0-D3(BJ)": 16.5, "r²SCAN-D4": 16.2, "LC-ωPBE-D3(BJ)": 21.0, "CCSD(T)": 25.1, "ωB97M-V in C-PCM": 14.2}, "energy_without_thermal_terms_by_ωB97M-V_kJ_per_mol": -55.9, "centre": "Si2", "centre's_charge": 1.91, "centre's_neighbours": [{"atoms": "Si2–N5", "group": "N(Si), which leaves", "length_ang": 1.666, "bond_order": 0.92, "charge": -1.38, "hydrogen_bonds_accepted": 2}, {"atoms": "Si2–F1", "group": "F", "length_ang": 1.64, "bond_order": 0.58, "charge": -0.6, "hydrogen_bonds_accepted": 0, "angle_from_the_leaving_atom": 124}, {"atoms": "Si2–F3", "group": "F", "length_ang": 1.643, "bond_order": 0.58, "charge": -0.61, "hydrogen_bonds_accepted": 0, "angle_from_the_leaving_atom": 123}, {"atoms": "Si2–F4", "group": "F", "length_ang": 1.684, "bond_order": 0.54, "charge": -0.63, "hydrogen_bonds_accepted": 0, "angle_from_the_leaving_atom": 102}, {"atoms": "Si2–N8", "group": "NH₂(O)", "length_ang": 2.11, "bond_order": 0.34, "charge": -0.39, "hydrogen_bonds_accepted": 0, "angle_from_the_leaving_atom": 86}], "imaginary_modes_counted_as_real_per_cm": ["40i"]}, {"point": "saddle 7", "what": "Between the two ends of its descents, H12 moves from O7 to N5.", "unstable_mode_per_cm": "1079i", "that_mode_mostly_changes": ["N5–H12", "O7–H12"], "free_energy_at_25_C_kJ_per_mol": {"ωB97M-V": 21.8, "PBE0-D3(BJ)": 15.9, "r²SCAN-D4": 13.8, "LC-ωPBE-D3(BJ)": 19.3, "CCSD(T)": 27.9, "ωB97M-V in C-PCM": 22.1}, "energy_without_thermal_terms_by_ωB97M-V_kJ_per_mol": -46.5, "centre": "Si2", "centre's_charge": 1.92, "centre's_neighbours": [{"atoms": "Si2–N5", "group": "N(Si), which leaves", "length_ang": 1.681, "bond_order": 0.87, "charge": -1.32, "hydrogen_bonds_accepted": 2}, {"atoms": "Si2–F1", "group": "F", "length_ang": 1.647, "bond_order": 0.57, "charge": -0.59, "hydrogen_bonds_accepted": 1, "angle_from_the_leaving_atom": 124}, {"atoms": "Si2–F3", "group": "F", "length_ang": 1.681, "bond_order": 0.54, "charge": -0.63, "hydrogen_bonds_accepted": 0, "angle_from_the_leaving_atom": 100}, {"atoms": "Si2–F4", "group": "F", "length_ang": 1.641, "bond_order": 0.58, "charge": -0.6, "hydrogen_bonds_accepted": 0, "angle_from_the_leaving_atom": 123}, {"atoms": "Si2–N8", "group": "NH₂(O)", "length_ang": 2.06, "bond_order": 0.39, "charge": -0.39, "hydrogen_bonds_accepted": 0, "angle_from_the_leaving_atom": 85}], "other_changing_bonds": [{"atoms": "N5–H12", "length_ang": 1.312, "bond_order": 0.4}, {"atoms": "O7–H12", "length_ang": 1.198, "bond_order": 0.44}]}, "intermediate 1", "saddle 2", "intermediate 2", "saddle 3", "intermediate 3", "saddle 4", "intermediate 4", "saddle 5", "intermediate 5", "held point 1", "the products' complex"], "barrier_at_25_C_kJ_per_mol": {"ωB97M-V": 37.6, "PBE0-D3(BJ)": 43.5, "r²SCAN-D4": 41.4, "LC-ωPBE-D3(BJ)": 40.5, "CCSD(T)": 44.3, "ωB97M-V in C-PCM": 34.9}}, "net_reaction": {"about": "That bond's reaction with the neutral reagent, between separate molecules in the continuum with no explicit water, each at 1 mol/L but for water, which is pure. Against eight measured equilibria, ωB97M-V's net reactions are 28 kJ/mol (109%) too favourable for the four in which HF replaces a borate's OH, and 6 (47%) off on average for the rest.", "smiles": "F[Si](F)(F)N[SiH3] + NO >> NO[Si](F)(F)F + N[SiH3]", "free_energy_at_25_C_kJ_per_mol": {"ωB97M-V": -12.3, "PBE0-D3(BJ)": -8.4, "r²SCAN-D4": -16.9, "LC-ωPBE-D3(BJ)": -5.6, "CCSD(T)": -13.8, "ωB97M-V in C-PCM": -15.4}, "energy_without_thermal_terms_by_ωB97M-V_kJ_per_mol": -9.1}, "other_saddles_or_held_points": {"about": "These are the structures' own B3LYP-D4 energies, with no thermal terms, above the reactants' complex. None is on the paths above.", "list": [{"between": ["intermediate 5", "intermediate 3"], "is_a_saddle": true, "energy_kJ_per_mol": -8.3, "changing_bonds_ang": ["N–H 1.27", "O–H 1.04", "O–H 1.50", "O–H 1.25"]}, {"between": ["intermediate 5", "an adduct"], "is_a_saddle": true, "energy_kJ_per_mol": -0.4, "changing_bonds_ang": ["N–H 1.27", "O–H 1.06", "O–H 1.25", "O–H 1.44"]}, {"between": ["intermediate 3", "an adduct"], "is_a_saddle": true, "energy_kJ_per_mol": 10.2, "changing_bonds_ang": ["O–H 1.42", "O–H 1.34", "O–H 1.07", "O–H 1.12"]}, {"between": ["intermediate 5", "intermediate 2"], "is_a_saddle": true, "energy_kJ_per_mol": 14.5, "changing_bonds_ang": ["Si–O 1.96", "N–H 1.29", "O–H 1.07", "O–H 1.41", "O–H 1.23"]}, {"between": ["the reactants' complex", "intermediate 2"], "is_a_saddle": true, "energy_kJ_per_mol": 28.4, "changing_bonds_ang": ["Si–O 2.60", "O–H 1.06", "O–H 1.43"]}]}, "starts_in_the_search": 8474, "series": ["Si–NHSiH₃, with NH₂ or F on the centre, in which what changes is the number of F groups on the centre", "Si–NHSiH₃, with OH or F on the centre, in which what changes is the number of F groups on the centre", "SiF–NHSiH₃, with F or NHSiH₃ on the centre, in which what changes is the number of NHSiH₃ groups on the centre", "SiF₃ bound to N, in which what changes is the group that leaves", "SiF₃ bound to SiH₃ through a bridge, in which what changes is the bridge", "SiF₃–NHSiH₃ with each etchant"], "structures_ang": {"the separate cluster": ["F -2.493 -0.786 0.443", "Si -0.960 -1.150 0.191", "F -0.866 -1.523 -1.352", "F -0.737 -2.488 1.025", "N 0.131 0.044 0.590", "Si 0.981 1.204 -0.412", "H 0.312 0.137 1.595", "H 0.671 2.580 0.040", "H 0.517 0.998 -1.800", "H 2.444 0.985 -0.320"], "the reactants' complex": ["F -0.100 2.880 1.145", "Si -0.916 1.530 1.485", "F -2.249 2.105 2.192", "F -0.081 0.942 2.734", "N -1.122 0.500 0.249", "Si -2.485 -0.023 -0.618", "O 0.259 -1.856 0.618", "N 1.534 -1.593 1.212", "O 0.750 -1.746 -2.205", "O 2.655 0.876 0.442", "O 0.795 1.035 -1.701", "H -0.188 -0.960 0.525", "H -2.554 -1.512 -0.674", "H -2.460 0.440 -2.037", "H -3.783 0.442 -0.045", "H 2.157 -2.302 0.814", "H 1.444 -1.832 2.205", "H 0.802 -0.767 -2.211", "H 0.567 -1.943 -1.263", "H 2.130 1.074 -0.359", "H 2.258 0.025 0.767", "H 0.074 0.910 -1.019", "H 0.510 1.778 -2.254"], "saddle 1": ["F -1.922 2.459 1.735", "Si -0.921 1.162 1.511", "F -1.220 0.484 2.957", "F 0.464 2.000 1.617", "N -1.367 0.445 0.097", "Si -2.843 0.431 -0.734", "O 0.162 -1.590 0.536", "N 0.712 -0.680 1.476", "O 2.151 -2.441 -1.122", "O 2.970 0.245 -0.721", "O 0.566 1.183 -1.775", "H -0.567 -0.977 0.146", "H -2.751 -0.459 -1.928", "H -3.273 1.768 -1.250", "H -4.000 -0.073 0.070", "H 1.642 -0.413 1.135", "H 0.829 -1.191 2.354", "H 2.628 -3.144 -0.656", "H 1.386 -2.216 -0.535", "H 2.144 0.641 -1.083", "H 2.842 -0.716 -0.873", "H -0.133 0.933 -1.103", "H 0.500 2.147 -1.852"], "intermediate 1": ["F 2.002 -2.270 0.386", "Si 0.458 -1.728 0.239", "F -0.382 -1.864 1.638", "F -0.059 -3.247 -0.272", "N -0.149 -0.958 -1.156", "Si -0.983 -1.689 -2.490", "O 0.251 1.025 1.004", "N 1.164 -0.044 0.929", "O -2.394 0.693 0.927", "O 0.714 2.735 -0.971", "O 0.804 2.463 3.154", "H -0.086 0.059 -1.189", "H -0.152 -2.696 -3.196", "H -1.306 -0.595 -3.442", "H -2.252 -2.347 -2.089", "H 1.967 0.254 0.356", "H 1.557 -0.205 1.866", "H -2.594 0.146 0.154", "H -1.396 0.743 0.943", "H 0.286 2.349 -1.749", "H 0.528 2.086 -0.231", "H 1.421 3.151 2.867", "H 0.600 1.939 2.322"], "saddle 2": ["F 1.857 -0.788 -1.462", "Si 1.018 0.328 -0.509", "F 0.144 1.264 0.604", "F 2.424 0.695 0.294", "N 0.722 1.440 -1.804", "Si -0.182 2.903 -1.740", "O 0.533 -1.361 0.787", "N -0.298 -0.955 -0.320", "O 1.755 -3.675 0.305", "O -2.846 -0.303 1.124", "O -0.906 -0.987 2.973", "H 1.119 1.197 -2.710", "H 0.383 3.910 -0.802", "H -0.171 3.499 -3.103", "H -1.603 2.700 -1.346", "H -1.242 -0.698 0.018", "H -0.372 -1.714 -1.007", "H 2.399 -3.503 -0.397", "H 1.309 -2.793 0.459", "H -2.254 -0.467 1.897", "H -2.955 0.659 1.094", "H -0.539 -0.232 3.457", "H -0.295 -1.118 2.187"], "intermediate 2": ["F -2.130 -1.517 0.700", "Si -1.546 0.076 0.712", "F -2.904 0.563 1.510", "F -0.956 1.681 0.795", "N -1.480 0.137 -1.021", "Si -1.243 1.561 -1.987", "O -0.296 -0.495 1.713", "N 0.823 0.317 2.092", "O 2.541 0.594 -0.033", "O 1.171 -1.213 -1.596", "O 0.925 -2.837 0.721", "H 0.432 -2.126 1.183", "H -1.444 1.156 -3.403", "H 0.131 2.103 -1.853", "H -2.201 2.657 -1.687", "H 0.446 1.206 2.436", "H 1.199 -0.168 2.912", "H 1.951 0.506 0.777", "H 3.412 0.284 0.255", "H -1.935 -0.641 -1.498", "H 1.744 -0.572 -1.109", "H 1.088 -2.428 -0.156", "H 0.273 -0.845 -1.463"], "saddle 3": ["F 1.327 -1.311 2.714", "Si 0.866 -0.177 1.544", "F 1.493 1.142 2.366", "F 2.320 -0.504 0.733", "N -0.809 -0.236 2.098", "Si -2.131 0.655 1.474", "O 0.272 0.701 0.150", "N 1.130 1.514 -0.637", "O -0.123 0.975 -2.952", "O 0.426 -1.648 -2.375", "O 0.300 -2.108 0.321", "H -0.185 -2.216 -2.867", "H -2.589 0.251 0.114", "H -1.924 2.129 1.438", "H -3.290 0.412 2.386", "H 2.056 1.072 -0.632", "H 0.365 1.300 -3.722", "H 0.386 1.319 -2.147", "H 1.239 2.407 -0.145", "H -1.000 -0.837 2.896", "H -0.641 -2.199 0.536", "H 0.194 -0.722 -2.643", "H 0.319 -1.918 -0.652"], "intermediate 3": ["F 1.045 -1.225 2.756", "Si 0.887 -0.654 1.163", "F 1.255 0.922 1.723", "F 2.520 -0.941 0.805", "N 0.184 -2.200 0.625", "Si -0.158 -2.642 -0.990", "O 0.492 -0.012 -0.432", "N 1.271 1.029 -1.004", "O -0.844 2.429 -1.865", "O -1.924 2.169 0.623", "O -1.018 -0.084 1.739", "H -1.542 2.323 -0.282", "H 0.976 -2.482 -1.944", "H -1.326 -1.948 -1.605", "H -0.501 -4.097 -0.991", "H 2.041 0.584 -1.514", "H 0.036 1.966 -1.665", "H -0.607 3.336 -2.111", "H 1.704 1.545 -0.230", "H 0.107 -2.935 1.324", "H -1.333 0.761 1.303", "H -1.654 2.938 1.148", "H -1.614 -0.783 1.426"], "saddle 4": ["F 2.556 1.422 -0.079", "Si 1.102 0.562 0.026", "F 0.388 1.672 -1.114", "F 0.499 1.524 1.284", "N 1.824 -0.705 1.063", "Si 1.001 -2.045 1.727", "O -0.491 -0.367 0.034", "N -0.770 -1.016 -1.187", "O 1.521 -0.407 -1.554", "O -1.890 3.087 -0.834", "O -2.787 0.927 0.775", "H 2.748 -0.508 1.441", "H -0.129 -1.729 2.650", "H 0.448 -2.978 0.703", "H 1.981 -2.833 2.533", "H 0.446 -0.871 -1.684", "H -1.537 -0.525 -1.661", "H -1.075 -1.973 -0.981", "H 2.113 -1.137 -1.312", "H -1.051 2.591 -0.967", "H -2.292 3.140 -1.714", "H -1.955 0.425 0.604", "H -2.649 1.741 0.247"], "intermediate 4": ["F 1.308 -1.145 -2.577", "Si 0.445 -0.049 -1.574", "F 1.714 1.110 -1.825", "F -0.381 0.546 -2.967", "N -0.313 1.157 -0.414", "Si -0.006 2.849 -0.454", "O 1.440 -0.856 -0.222", "N 1.365 -0.269 1.039", "O 0.118 -2.215 2.670", "O -0.836 -1.244 -1.297", "O -1.984 -1.769 1.019", "H -2.451 -0.967 1.298", "H 1.311 3.194 0.146", "H -1.048 3.532 0.368", "H -0.046 3.487 -1.800", "H 2.279 0.111 1.318", "H 1.035 -0.972 1.740", "H -0.693 -2.119 2.102", "H 0.441 -3.113 2.498", "H -1.274 0.925 -0.163", "H -1.519 -1.173 -1.978", "H 0.653 0.512 0.935", "H -1.557 -1.531 0.139"], "saddle 5": ["F 1.818 -0.867 -2.064", "Si 0.840 0.042 -1.011", "F 1.966 1.349 -1.050", "F 0.019 0.759 -2.332", "N -0.150 0.989 0.282", "Si -0.023 2.729 0.420", "O 1.826 -0.732 0.342", "N 1.326 -0.473 1.629", "O -2.992 -0.586 -1.076", "O -0.376 -1.261 -0.935", "O -0.597 -2.779 1.306", "H -0.511 -2.246 0.472", "H 1.226 3.087 1.131", "H -1.173 3.199 1.238", "H -0.073 3.443 -0.878", "H 2.085 -0.140 2.231", "H 0.924 -1.337 2.017", "H -2.028 -0.826 -1.064", "H -3.055 0.133 -1.720", "H -1.125 0.683 0.305", "H -0.216 -1.919 -1.625", "H 0.450 0.374 1.277", "H -0.162 -3.620 1.106"], "intermediate 5": ["F 1.491 -0.342 1.205", "Si 0.108 0.659 1.255", "F 0.371 0.947 2.908", "F 1.068 2.017 0.809", "N -0.869 -1.003 1.798", "Si -1.401 -2.072 0.457", "O -0.132 0.161 -0.459", "N -0.976 0.977 -1.267", "O -1.365 1.543 1.298", "O 2.723 1.946 -1.391", "O 1.879 -0.695 -1.960", "H -1.678 -0.703 2.352", "H -0.228 -2.590 -0.268", "H -2.375 -1.365 -0.394", "H -2.099 -3.218 1.098", "H -1.649 1.668 0.370", "H -1.523 0.324 -1.837", "H -0.358 1.473 -1.917", "H 1.114 -0.446 -1.367", "H 2.153 2.024 -0.598", "H 2.533 1.037 -1.709", "H 1.488 -0.816 -2.837", "H -0.275 -1.525 2.453"], "held point 1": ["F 1.469 1.874 0.337", "Si -0.189 1.611 0.250", "F -0.568 3.024 -0.491", "F -0.263 2.026 1.860", "N 0.894 -1.168 1.920", "Si -0.493 -2.180 1.923", "O -1.793 0.972 0.514", "N -2.385 0.215 -0.545", "O 0.118 0.501 -0.995", "O 1.293 1.486 -3.292", "O 2.223 -1.253 -0.943", "H 1.360 -0.924 2.792", "H -1.535 -1.592 2.802", "H -0.996 -2.274 0.531", "H -0.270 -3.577 2.406", "H -0.749 0.074 -1.223", "H -3.131 0.800 -0.935", "H -2.850 -0.574 -0.089", "H 1.483 -0.599 -0.976", "H 0.936 2.378 -3.407", "H 0.865 1.153 -2.468", "H 3.019 -0.731 -1.120", "H 1.562 -1.241 1.150"], "the products' complex": ["F 2.375 -0.548 -2.321", "Si 1.644 0.484 -1.193", "F 2.998 1.428 -1.247", "F 0.963 1.625 -0.121", "N -0.312 -0.428 1.948", "Si -0.457 1.133 2.705", "O 0.410 0.715 -2.325", "N -0.859 1.269 -1.945", "O -0.010 -2.797 -1.013", "O 1.552 -0.741 -0.075", "O -2.100 -0.872 -0.621", "H -1.447 -1.588 -0.773", "H -1.200 1.075 3.995", "H 0.887 1.687 3.003", "H -1.190 2.032 1.786", "H -1.272 1.552 -2.838", "H -0.667 2.133 -1.429", "H 0.646 -2.140 -0.674", "H 0.001 -3.518 -0.367", "H -0.167 -1.223 2.573", "H 0.977 -0.542 0.719", "H -1.064 -0.659 1.290", "H -1.709 -0.078 -1.077"], "saddle 6": ["F 0.473 1.614 1.748", "Si -0.945 0.843 1.584", "F -1.317 0.142 3.002", "F -1.893 2.178 1.825", "N -1.385 0.204 0.130", "Si -2.869 0.229 -0.687", "O 0.117 -1.867 0.475", "N 0.581 -1.067 1.549", "O 2.395 -2.182 -1.107", "O 2.945 0.553 -0.748", "O 0.468 1.133 -1.724", "H -0.586 -1.214 0.101", "H -2.813 -0.661 -1.883", "H -3.266 1.577 -1.199", "H -4.031 -0.243 0.129", "H 1.563 -0.838 1.362", "H 0.557 -1.648 2.391", "H 2.704 -1.253 -1.023", "H 1.541 -2.172 -0.620", "H 2.066 0.836 -1.110", "H 3.602 0.947 -1.341", "H -0.199 0.806 -1.050", "H 0.292 2.083 -1.805"], "intermediate 6": ["F 0.424 1.679 1.755", "Si -0.854 0.671 1.548", "F -1.211 -0.094 2.957", "F -1.953 1.902 1.881", "N -1.376 0.135 0.059", "Si -2.897 0.313 -0.661", "O 0.179 -1.802 0.493", "N 0.649 -0.800 1.377", "O 2.419 -2.321 -1.121", "O 2.767 0.393 -0.534", "O 0.458 1.028 -1.817", "H -0.591 -1.236 0.062", "H -2.998 -0.551 -1.875", "H -3.201 1.701 -1.132", "H -4.051 -0.069 0.211", "H 1.522 -0.419 0.987", "H 0.874 -1.256 2.266", "H 2.734 -1.399 -1.009", "H 1.577 -2.306 -0.619", "H 1.978 0.725 -1.038", "H 3.485 1.015 -0.722", "H -0.219 0.718 -1.140", "H 0.286 1.975 -1.925"], "saddle 7": ["F 0.369 1.321 1.528", "Si -0.872 0.244 1.406", "F -2.000 1.450 1.723", "F -1.151 -0.470 2.857", "N -1.480 -0.345 -0.046", "Si -3.043 -0.181 -0.701", "O 0.144 -2.132 0.229", "N 0.602 -1.173 1.159", "O 3.207 1.377 0.932", "O 2.713 -0.275 -1.245", "O 0.251 0.554 -2.089", "H -0.772 -1.447 -0.127", "H -3.196 -1.105 -1.860", "H -3.327 1.192 -1.212", "H -4.147 -0.504 0.251", "H 1.480 -0.774 0.808", "H 0.826 -1.650 2.039", "H 2.300 1.461 1.269", "H 3.100 0.806 0.135", "H 1.841 0.036 -1.598", "H 3.334 -0.185 -1.983", "H -0.374 0.277 -1.364", "H 0.195 1.521 -2.109"]}, "run_times": ["search by a learned potential (OrbMol-v2) plus a model of solvation, 2 runs (13 to 23 atoms): 217 to 1,571 s each on 16 vCPUs (AMD EPYC).", "convergence of saddles, with the descents to their ends, by B3LYP-D4 in C-PCM water, in PySCF, 13 runs (23 atoms): 233 to 1,046 s each on 8 vCPUs (AMD EPYC, Intel Xeon).", "relaxation of the lowest candidates by B3LYP-D4 in C-PCM water, in PySCF, 9 runs (23 atoms): 106 to 473 s each on 8 vCPUs (AMD EPYC, Intel Xeon).", "vibrations by B3LYP-D4 in C-PCM water, in PySCF, 16 runs (23 atoms): 462 to 757 s each on 16 vCPUs (AMD EPYC, Intel Xeon).", "def2-TZVPD single points in PySCF, in four functionals in SMD water, and in ωB97M-V also in C-PCM and a vacuum, 27 runs (5 to 23 atoms): 28 to 1,097 s each on 4 vCPUs (AMD EPYC, Intel Xeon).", "search by a learned potential (OrbMol-v2) plus a model of solvation, 4 runs (5 to 10 atoms): 22 to 213 s each on 4 vCPUs (AMD EPYC).", "relaxation of the lowest candidates by B3LYP-D4 in C-PCM water, in PySCF, 5 runs (5 to 13 atoms): 19 to 163 s each on 4 vCPUs (AMD EPYC).", "vibrations by B3LYP-D4 in C-PCM water, in PySCF, 5 runs (5 to 13 atoms): 15 to 181 s each on 4 vCPUs (AMD EPYC)."]}